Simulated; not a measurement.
{"title": "GaCH₃* → Ga* + CH₃*, bridging neighbouring atoms of two dimers in one row (Ge and Ge) on Si(001)-2×1, with its top layer of Ge", "sort": "decomposition of an adsorbed fragment", "process": "epitaxy on Si from the vapour, or its doping, pretreatment or contamination", "equation": "GaCH₃* → Ga* + CH₃*", "surface": "Si(001)-2×1, with its top layer of Ge: rows of dimers, eight to a cell. It is clean but for the reacting site. The site is neighbouring atoms of two dimers in one row (Ge and Ge), which the group bridges. In the equation, * marks a group on the surface.", "series": [{"series": "decomposition of an adsorbed fragment, as the reaction changes (crystal: Si; face: (001)-2×1; cover of the other sites: none; top layers: with its top layer of Ge; bridging neighbouring atoms of two dimers in one row (Ge and Ge))", "what_changes": "the reaction", "here": "GaCH₃* → Ga* + CH₃*"}, {"series": "decomposition of an adsorbed fragment, as the site changes (reaction: GaCH₃* → Ga* + CH₃*; crystal: Si; face: (001)-2×1; cover of the other sites: none; top layers: with its top layer of Ge)", "what_changes": "the site", "here": "bridging neighbouring atoms of two dimers in one row (Ge and Ge)"}, {"series": "decomposition of an adsorbed fragment, as the top layers change (reaction: GaCH₃* → Ga* + CH₃*; crystal: Si; face: (001)-2×1; cover of the other sites: none; site: neighbouring atoms of two dimers in one row, bridged)", "what_changes": "the top layers", "here": "with its top layer of Ge, bridging neighbouring atoms of two dimers in one row (Ge and Ge)"}], "method": {"slab": "The slab has 7 atomic layers, and was built at the bulk's r²SCAN+rVV10 lattice constants. Its lowest two layers are held, as is the underside's ending of H. The top's reconstruction and cover were chosen, and weren't tested against others. For this record DFT relaxed all but the 64 held atoms of the slab's 149 (GaGe₁₆Si₉₆CH₃₅), in a periodic cell of 15.37 by 15.37 Å at 90° (2.36 nm²) that is 25 Å high. Any DFT that went into making the slab beforehand, as for its lattice constants, was done in our DFT code, another plane-wave PAW code.", "dft": "Plane-wave PAW DFT in VASP 6.6.1, with a cutoff of 500 eV, the single k-point (0.25, 0.25), Gaussian smearing of 0.02 eV and a dipole correction. The PAW datasets are VASP's C_GW_new, Ga_d, Ge_d, H_GW and Si, whose projectors are applied in real space on slabs. Structures were converged on r²SCAN+rVV10's own forces, to 0.03 eV/Å unless a doubt says otherwise, by our optimiser, in which a learned potential only chooses the next point. Each energy is then a single point from a fresh start, with its total moment held at a whole number. Where a closed shell on a slab had orbitals that polarise easily, or a narrow gap, a start with opposed moments was tried too, and a triplet if that won, if the gap was narrow or, in r²SCAN+rVV10, if one atom had filled and empty levels close together. A molecule with a small gap was tried at other total moments. Other methods began from r²SCAN+rVV10's moments, and on a slab kept an open shell's total. The lowest state is given, and that search can miss a lower one. The values in HSE06-D3(BJ), rev-vdW-DF2 and RPBE are such single points on r²SCAN+rVV10's structures, and not those methods' own minima or saddles. RPBE has no dispersion term, so can put a state that dispersion binds, as it does a large adsorbed molecule, far too high. Short launches in RPBE start each run, seed its spins, and print the charges of r²SCAN+rVV10's orbitals, which they then hold still. Their energies and forces, of which VASP can warn, aren't used.", "search": "Paths were searched with the potential PET-MAD (PET-MAD-S 1.6, learned from r²SCAN without spin), with D3(BJ) added. From 4 choices of reacting atoms it relaxed 102 poses with the bonds half made, tried to climb from 8 of them to saddles, and drove the bonds from 10 other starts, and found 10 paths, repeats included. The choices were of these sorts: the group's CH₃ moves to a surface Ge atom that is bonded to its site; the group's CH₃ moves to a surface Ge atom that is three or more bonds from its site. 3 of the lowest paths were then tried in DFT. The record gives one that runs downhill from the gas if there is one, and otherwise the lowest, preferring those without side reactions. Each saddle has a negative curvature in DFT, and was followed down on both sides. A lower path, or another reaction altogether, may exist.", "zero_point_terms": "They are harmonic, from the vibrations of 12 atoms at and around the reacting bonds, with all the others held. Each is for r²SCAN+rVV10's own states, and needn't suit a method whose value is between others. DFT's are from central differences of 0.03 Å, which soften the turning of an X–H, so that a free H₂'s or HF's reads up to about 200i cm⁻¹. "}, "known_errors": ["This sort of step missed our check against measurements. Against a barrier that we estimated from the measured lifetime of SiH₃ on Si(001) and an assumed prefactor, with zero-point terms added and the lowest of our mechanisms, r²SCAN+rVV10 was 0.34 eV too low (36% of its size). On the same structures the error was 0.34 eV (37%) in HSE06-D3(BJ), 0.53 eV (56%) in rev-vdW-DF2, 0.40 eV (43%) in RPBE. These checks, and any counts of repeated searches, are from calculations in our DFT code, another code. On our DFT code's structures for 81 cases, VASP's barriers and energies differed from that code's by a mean 0.016 eV in r²SCAN+rVV10 (1.4% of their mean size), by 0.009 eV or less in HSE06-D3(BJ) and RPBE (under 1%), and by 0.031 eV in rev-vdW-DF2 (3%). In the 38 quickest of 64 cases that were repeated whole, r²SCAN+rVV10's values differed by a median 0.013 eV (1%). But three of those searches ended with another path or site, and had values up to fourfold, or 1.5 eV, apart.", "In 94 random steps of this kind, a second search with two to four times the tries found a path more than 0.1 eV lower, or one with no barrier, in 6, where barriers averaged 1.0 eV. Six slower ones hadn't ended, and neither search can find a mechanism that wasn't among its routes.", "In our DFT code, a finer k-mesh moved barriers and reaction energies by under 0.01 eV on average (under 1%), and by 0.17 eV at most.", "Energies are electronic ones, extrapolated to no smearing, with no zero-point, thermal or entropy terms and no spin–orbit coupling. They hold for this slab and coverage, and the slab's size wasn't varied for this case."], "doubts": ["Some of these results are doubtful; see the notes after them."], "reacting_bonds": {"site_and_mechanism": "the group's CH₃ moves to a surface Ge atom that is three or more bonds from its site", "bonds_to_form": ["C146–Ge10"], "bonds_to_break": ["Ga145–C146"]}, "outcome": "One saddle was found on the path.", "values": [{"quantity": "barrier", "definition": "The energy of the saddle less that of the surface before the step. The path itself starts 0.24 eV above the latter, and no barrier between those two was calculated.", "eV": null}, {"quantity": "reverse barrier", "definition": "The energy of the saddle less that of the path's end.", "eV": null}, {"quantity": "reaction energy", "definition": "The energy of the path's end less that of the surface before the step. It's negative where the step releases energy. The product is the minimum in which this path ends, relaxed again from a start with unpaired spins, and may not be the lowest.", "eV": {"RPBE": -0.07}, "zero_point_term_to_add_eV": {"r²SCAN+rVV10": 0.04}}, {"quantity": "reaction energy to the lowest product found", "definition": "The same equation's energy, to the lowest product of a separate search over sites and conformers, which a learned potential proposed and DFT relaxed. No path to that product was calculated. This case's series take this value. Its route or site, before it relaxed: the group's CH₃ moves to a surface Ge atom that is bonded to its site. In it Ge12 is bonded to C146, Si28, Si24 and Ge11; Ga145 is bonded to Ge11, Ge15 and Si27; C146 is bonded to H147, H149, H148 and Ge12.", "eV": {"r²SCAN+rVV10": -0.67, "HSE06-D3(BJ)": -0.69, "rev-vdW-DF2": -0.71, "RPBE": -0.66}, "agreement": "The slab's 3 methods with dispersion agree on the sign, and span 0.04 eV, or 6% of r²SCAN+rVV10's value. RPBE, without dispersion, has the same sign as r²SCAN+rVV10."}], "notes": ["No rate is given, since the barrier or the vibrations that were calculated don't support one.", "HSE06-D3(BJ)'s exact exchange is on VASP's coarser grid (PRECFOCK = Fast). "], "states": {"about": "All of these are r²SCAN+rVV10's, unless a key names another method. An atom's number is its place in the cell, and a bonded neighbour is any atom within about 1.3 times the sum of the covalent radii, which at a saddle can be a mere contact. Energies count from the surface before the step, with any arriving gas far away. An imaginary wavenumber is from DFT's curvature along a direction that the optimiser's model gave, so its size is roughly a lower limit. Stiff vibrations are the harmonic ones above 1300 cm⁻¹, of the atoms around the reacting bonds alone. An atom's moment is that within its Voronoi cell. A slab's gap and edges are those of the whole thin slab at its k-points, surface states and underside included, so they aren't the material's own. Those points omit Γ, so they can overstate even the slab's gap, and serve only to compare states. The dipole is the whole cell's, and is positive where its positive end is on top. Bader's charges are left out where their basins were doubtful, and on a slab with covalent bonds between like atoms, where their signs can mislead. Hirshfeld's are on another scale, and are usually several times smaller. ", "in_order": [{"state": "the surface before the step", "is": "a minimum", "energy_eV": 0.0, "lengths_Å": {"C146–Ge10": 5.76, "Ga145–C146": 1.97}, "stiff_vibrations_per_cm": [1414, 1421, 3011, 3100, 3129], "bonded_neighbours_Å": {"Ge10": "Si26 2.45, Si22 2.46, Ge9 2.52", "Ga145": "C146 1.97, Ge16 2.45, Ge12 2.56, Si28 2.90", "C146": "H149 1.09, H148 1.09, H147 1.09, Ga145 1.97"}, "hirshfeld_charges_e": {"Ge10": -0.06, "C146": -0.22}, "gap_eV": {"r²SCAN+rVV10": 0.82, "HSE06-D3(BJ)": 1.17}, "band_edges_from_the_vacuum_eV": {"r²SCAN+rVV10": {"highest_filled": -5.11, "lowest_empty": -4.29}, "HSE06-D3(BJ)": {"highest_filled": -5.22, "lowest_empty": -4.05}}, "dipole_e_Å": 0.15}, {"state": "the path's start", "is": "a minimum", "lengths_Å": {"C146–Ge10": 4.3, "Ga145–C146": 1.96}, "other_bonds_since_the_reactants": "Ge11–Ga145, Ge15–Ga145 and Si27–Ga145 formed, and Ge12–Ga145, Ge16–Ga145 and Si28–Ga145 parted"}, {"state": "the saddle", "is": "a saddle", "lengths_Å": {"C146–Ge10": 2.44, "Ga145–C146": 2.27}, "angles_deg": {"Ga145–C146–Ge10": 147}, "imaginary_wavenumber_per_cm": 365, "stiff_vibrations_per_cm": [1326, 1369, 3024, 3192, 3224], "bonded_neighbours_Å": {"Ge10": "Si26 2.38, Si22 2.40, C146 2.44, Ge9 2.66", "Ga145": "C146 2.27, Ge11 2.49, Ge15 2.66, Si27 2.85"}, "hirshfeld_charges_e": {"Ge10": 0.09, "Ga145": 0.21, "C146": -0.19}, "gap_eV": {"r²SCAN+rVV10": 0.72, "HSE06-D3(BJ)": 1.07}, "dipole_e_Å": 0.14, "other_bonds_since_the_reactants": "Ge11–Ga145, Ge15–Ga145 and Si27–Ga145 formed, and Ge12–Ga145, Ge16–Ga145 and Si28–Ga145 parted"}, {"state": "the path's end", "is": "a minimum", "lengths_Å": {"C146–Ge10": 1.97, "Ga145–C146": 4.32}, "stiff_vibrations_per_cm": [1437, 1439, 3028, 3113, 3131], "bonded_neighbours_Å": {"Ge10": "C146 1.97, Si22 2.39, Si26 2.39, Ge9 2.52", "Ga145": "Ge11 2.52, Ge15 2.53, Si27 2.84", "C146": "H149 1.09, H147 1.09, H148 1.09, Ge10 1.97"}, "hirshfeld_charges_e": {"Ge10": 0.1, "Ga145": 0.18, "C146": -0.19}, "moments_muB": {"cell": 0.0, "Ge12": -0.59, "Ge9": 0.56}, "gap_eV": {"r²SCAN+rVV10": 0.55, "HSE06-D3(BJ)": 0.9}, "dipole_e_Å": 0.15, "other_bonds_since_the_reactants": "Ge11–Ga145, Ge15–Ga145 and Si27–Ga145 formed, and Ge12–Ga145, Ge16–Ga145 and Si28–Ga145 parted"}]}, "structures": {"about": "Positions in Å of the reacting groups and the atoms that hold them, with the vacuum along +z. The slab is periodic in its plane, so two bonded atoms may be printed a cell apart. The minima and saddles are r²SCAN+rVV10's.", "the path's start": "Ge9 0.52 7.69 15.41; Ge10 2.91 7.70 14.61; Ge11 8.55 7.81 15.06; Ge15 8.20 11.45 15.10; Si22 3.77 5.65 13.79; Si26 3.79 9.74 13.78; Si27 7.81 9.59 13.57; Ga145 7.38 9.46 16.43; C146 5.67 9.43 17.41; H147 5.25 10.42 17.56; H148 4.97 8.81 16.85; H149 5.86 8.95 18.38", "the saddle": "Ge9 0.64 7.73 15.51; Ge10 3.22 7.79 14.87; Ge11 8.62 7.72 14.95; Ge15 8.08 11.41 15.07; Si22 3.79 5.72 13.80; Si26 3.73 9.76 13.65; Si27 7.77 9.57 13.57; Ga145 7.23 9.23 16.34; C146 5.12 8.39 16.27; H147 4.59 9.32 16.47; H148 5.48 8.15 15.28; H149 5.19 7.63 17.04", "the path's end": "Ge9 0.79 7.69 15.01; Ge10 3.31 7.68 15.01; Ge11 8.44 7.73 14.97; Ge15 8.53 11.53 14.83; Si22 3.75 5.67 13.79; Si26 3.76 9.69 13.79; Si27 7.80 9.60 13.58; Ga145 7.81 9.69 16.42; C146 4.00 7.68 16.85; H147 3.74 8.61 17.35; H148 5.09 7.58 16.82; H149 3.59 6.83 17.40"}, "notes_on_the_results": {"doubts": ["A further relaxation, which began with an unpaired electron on each lone dangling bond, lowered the path's end by 0.24 eV in r²SCAN+rVV10, and the values use that form. The way to it wasn't calculated, and any other state with two such bonds may be too high by about as much.", "As relaxed, the surface differs from the surface as it was built and described: it has gained 2 Ge–Ga bonds and has lost 2 Ge–Ga bonds.", "The surface before the step is given as its mirror image, with the Ga on the two dimers' other atoms, so the change in its Ge–Ga bonds is only one of numbering.", "This or another case's search met a form of the surface 0.24 eV below the one that it began from, and energies count from the lower. A state that doesn't share that form may be too high by about as much."]}, "run_times": ["relaxations with the learned potential PET-MAD and D3(BJ) (149 atoms): 96 s on 8 vCPUs (AMD EPYC).", "r²SCAN+rVV10 relaxation in VASP, with the learned potential PET-MAD choosing the steps, 11 runs (149 to 152 atoms): 1,150 to 9,153 s each on 32 vCPUs (AMD EPYC, Intel Xeon).", "r²SCAN+rVV10 single point in VASP, after a rough start in RPBE, 12 runs (149 atoms): 1,630 to 7,039 s each on 32 vCPUs (AMD EPYC, Intel Xeon).", "search for the step's paths with the learned potential PET-MAD and D3(BJ) (149 atoms): 2,559 s on 16 vCPUs (AMD EPYC).", "r²SCAN+rVV10 search for saddles and their ends in VASP, with the learned potential PET-MAD choosing the steps (149 atoms): 15,360 s on 32 vCPUs (AMD EPYC).", "rev-vdW-DF2 single point in VASP, after a rough start in RPBE, 3 runs (149 atoms): 1,889 to 2,087 s each on 16 vCPUs (AMD EPYC, Intel Xeon).", "RPBE single point in VASP, after a rough start in RPBE, 3 runs (149 atoms): 919 to 1,272 s each on 16 vCPUs (AMD EPYC, Intel Xeon).", "HSE06-D3(BJ) single point in VASP, after a rough start in RPBE, 4 runs (149 atoms): 2,274 to 10,097 s each on 32 vCPUs (AMD EPYC).", "rev-vdW-DF2 single point in VASP, after a rough start in RPBE (149 atoms): 1,055 s on 32 vCPUs (AMD EPYC).", "RPBE single point in VASP, after a rough start in RPBE (149 atoms): 651 s on 32 vCPUs (Intel Xeon).", "r²SCAN+rVV10 force constants by finite differences in VASP, 3 runs (149 atoms): 18,908 to 21,032 s each on 32 vCPUs (AMD EPYC).", "search for the lowest product with the learned potential PET-MAD and D3(BJ) (149 atoms): 390 s on 16 vCPUs (Intel Xeon)."]}